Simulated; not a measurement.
{"molecule": "AlMe(dmae)", "what": "The cross section and rate for the ionisation of (2-dimethylaminoethoxo)(methyl)aluminium by electrons, with its polarisability, in the gas", "formula": "C5H13AlNO", "ligands": {"Me": "methyl", "dmae": "2-dimethylaminoethoxo"}, "about": "Each species is calculated as one molecule in vacuum, in its lowest form found. Molecules are chosen to fill series, and some have never been made.", "series": ["The ions of MMe(dmae), in the gas", "The ions of AlMeX, in the gas", "The ions of AlMeₙ(dmae), in the gas"], "method": {"structure": "The lowest form found of the neutral, a doublet, from starts that the learned potential OrbMol-v2 proposed. It was relaxed in ωB97X-D3(BJ), in PySCF.", "cross_section": "The binary-encounter-Bethe (BEB) model of Kim and Rudd (Phys. Rev. A 50, 3954), a formula with no fitted constant, on the binding and kinetic energies of Hartree–Fock orbitals from PySCF 2.15.1. Those are in def2-TZVP. The level with the largest share (97%) of the orbital that ωB97X-D3(BJ)'s ion lacks is moved to ωB97M-V's vertical ionisation energy, as is any that lies above that, and the others keep Hartree–Fock's energies, which are often too deep. The rates depend strongly on those levels, so they're rougher than the peak. It's the total over all the ions that a collision gives, but leaves out excitation followed by autoionisation. Orbitals of like energies are listed together. Atoms beyond Ne have that basis uncontracted, and SBKJC core potentials, after Huo and Kim (Chem. Phys. Lett. 319, 576). Ionisation from those cores is left out.", "on_G₀W₀'s_levels": "The same sum, on ωB97X-D3(BJ)'s orbitals in that basis, with their binding energies from PySCF's G₀W₀ (density-fitted, by analytic continuation), and with no level moved. Each estimates a band of the photoelectron spectrum, without spin–orbit coupling, though beyond about 20 eV a real band often breaks up into satellites. Levels that DFT puts deeper than 40 eV only keep DFT's energies, and are marked so. A level's make-up is Löwdin's, in the free atoms' orbitals. Each spin has levels of its own, which only roughly stand for the ion's multiplets.", "dipole_and_polarisability": "ωB97M-V without its VV10 term, in PySCF, with all electrons in x2c-TZVPPall and diffuse functions. The polarisability is the electronic part alone, from the dipole in small static fields."}, "checks_against_measurements": ["On 13 measured peak cross sections of main-group molecules (etchants, CO2 and halides of Si, Ga, Ge and Sn), BEB on Hartree–Fock's levels is off by a mean of 1.54 Å² (20.6%), and it misses the limits that were set beforehand (20% in values, 50% in their differences, and 85% of those with the right sign). Its mean signed error is -9.8%, and its largest is 3.71 Å². Its differences between related molecules are 38% off, and 10 of the 11 that are clearly not zero have the right sign. On those 13, BEB on G₀W₀'s levels is off by 22.7%, and misses the limits too. On 7 more (alcohols, oxides of nitrogen and C2H2), which are too few to judge, the two are off by 12.5% and 20.6%, or 16.1% and 19.5% with a rough value for SiMe4.", "The rates, and the cross sections away from the peak, aren't checked.", "On 240 measured photoelectron bands up to 20 eV, of 50 small closed-shell molecules with no metal (matched in order), G₀W₀ is off by a mean of 0.24 eV (1.6%) and at most 1.0 eV, which passes the limit of 3% that was set beforehand. On 58 measured first bands of closed shells, many with heavy atoms, G₀W₀ is off by a mean of 0.15 eV (1.3%) and at most 0.5 eV, which passes the limit of 3% that was set beforehand. Radicals' aren't checked.", "On 16 measured polarisabilities (of hydrides, halides, three metallocenes and OsO4), ωB97M-V is off by a mean of 0.31 Å³ (3.6%), which passes the limit of 6% that was set beforehand, as do its trends. It had no case like this one, so this counts as unchecked."], "vertical_ionisation_energy_eV": {"ωB97M-V": 5.84, "PBE0-D3(BJ)": 6.06, "r²SCAN-D4": 6.1, "B2GP-PLYP-D3(BJ)": 5.96, "CCSD(T)": 6.01}, "Hartree–Fock_orbitals_[binding_eV,kinetic_eV,electrons]": [[6.7, 15.9, 1, "moved to the ionisation energy"], [10.3, 34.9, 1], [10.8, 39.2, 1], [11.3, 45.8, 1], [11.5, 43.8, 1], [11.9, 52.2, 2], [12.8, 36.2, 2], [13.9, 25.6, 4], [14.4, 35.7, 2], [14.5, 40.9, 2], [15.0, 31.0, 2], [15.8, 33.9, 2], [15.8, 37.1, 2], [16.2, 34.2, 2], [17.0, 32.6, 2], [18.0, 33.5, 2], [18.7, 29.8, 2], [19.2, 28.7, 2], [22.1, 39.3, 2], [24.1, 34.1, 2], [24.3, 37.3, 2], [26.9, 36.7, 2], [27.6, 40.9, 2], [34.5, 55.2, 2], [35.6, 58.7, 2], [306.3, 436.0, 10], [425.1, 601.9, 2], [557.7, 794.4, 2]], "BEB_cross_section_Å²": {"8 eV": 0.788, "10 eV": 1.38, "12 eV": 2.03, "15 eV": 3.58, "20 eV": 7.43, "30 eV": 13.5, "50 eV": 18.5, "70 eV": 19.7, "100 eV": 19.1, "200 eV": 15.2, "500 eV": 8.93, "1000 eV": 5.41}, "its_peak": {"eV": 74, "Å²": 19.7}, "BEB_rate_coefficient_for_Maxwellian_electrons_m³_per_s": {"kT = 2 eV": {"value": 1.8e-15, "with_the_methods'_highest_and_lowest_ionisation_energies": [1.5e-15, 1.8e-15]}, "kT = 3 eV": {"value": 7.6e-15, "with_the_methods'_highest_and_lowest_ionisation_energies": [6.8e-15, 7.6e-15]}, "kT = 5 eV": {"value": 3.3e-14, "with_the_methods'_highest_and_lowest_ionisation_energies": [3.1e-14, 3.3e-14]}, "kT = 10 eV": {"value": 1.4e-13, "with_the_methods'_highest_and_lowest_ionisation_energies": [1.4e-13, 1.4e-13]}}, "on_G₀W₀'s_levels": {"G₀W₀_levels_[binding_eV,kinetic_eV,electrons,make-up]": [[6.3, 17.9, 1, "47% Al 3p, 28% Al 3s"], [9.4, 47.2, 1, "49% O 2p, 27% C 2p"], [9.7, 49.2, 1, "55% O 2p"], [10.1, 45.6, 1, "51% O 2p, 28% C 2p"], [10.4, 49.6, 2, "50% O 2p, 24% C 2p"], [10.6, 42.7, 1, "33% C 2p, 24% O 2p"], [11.7, 36.9, 1, "31% N 2p, 28% C 2p"], [11.9, 35.5, 1, "32% C 2p, 25% N 2p"], [13.1, 26.6, 4, "57% C 2p, 38% H 1s"], [13.4, 34.2, 2, "52% C 2p, 33% H 1s"], [13.5, 40.8, 2, "47% C 2p, 21% H 1s"], [14.2, 31.5, 2, "56% C 2p, 37% H 1s"], [14.6, 42.2, 1, "37% O 2p, 36% C 2p"], [14.7, 40.9, 1, "37% C 2p, 35% O 2p"], [15.0, 31.8, 4, "57% C 2p, 29% H 1s"], [15.7, 32.6, 2, "54% C 2p, 24% H 1s"], [16.7, 34.6, 2, "47% C 2p"], [17.4, 29.5, 4, "49% C 2p, 21% N 2p"], [19.8, 40.5, 2, "29% H 1s, 24% C 2p"], [21.2, 33.6, 2, "48% C 2s, 38% H 1s"], [21.6, 39.6, 2, "33% C 2s, 29% H 1s"], [23.9, 37.8, 2, "46% C 2s, 30% H 1s"], [24.2, 42.5, 2, "45% C 2s, 20% H 1s"], [29.3, 62.7, 2, "40% O 2s"], [30.2, 51.4, 2, "27% N 2s, 24% C 2s"], [280.3, 435.5, 10, "99% C 1s", "DFT's"], [393.9, 601.4, 2, "100% N 1s", "DFT's"], [521.4, 793.8, 2, "100% O 1s", "DFT's"]], "BEB_cross_section_Å²": {"8 eV": 0.484, "10 eV": 1.04, "12 eV": 1.99, "15 eV": 4.07, "20 eV": 8.71, "30 eV": 15.5, "50 eV": 21.0, "70 eV": 22.1, "100 eV": 21.4, "200 eV": 16.8, "500 eV": 9.83, "1000 eV": 5.94}, "its_peak": {"eV": 72, "Å²": 22.1}, "BEB_rate_coefficient_for_Maxwellian_electrons_m³_per_s": {"kT = 2 eV": 1.4e-15, "kT = 3 eV": 7.3e-15, "kT = 5 eV": 3.6e-14, "kT = 10 eV": 1.6e-13}, "agreement": "Its first level, at 6.32 eV, is 8% above ωB97M-V's vertical ionisation energy. Its peak is 12% above that on Hartree–Fock's levels, and its rate at kT = 3 eV is 5% below theirs."}, "in_ωB97M-V": {"dipole_moment_D": 5.31, "mean_polarisability_Å³": 17.2}, "atoms_in_ωB97X-D3(BJ)_Å": "Al 0.000 0.000 0.000; C 1.788 0.702 -0.482; H 1.728 1.509 -1.235; H 2.397 -0.104 -0.926; H 2.350 1.083 0.388; O -1.102 -0.246 -1.356; C -2.039 0.757 -1.603; C -1.611 2.049 -0.897; N -1.119 1.709 0.462; C -2.233 1.345 1.355; C -0.336 2.807 1.046; H -2.126 0.967 -2.686; H -3.051 0.454 -1.264; H -0.764 2.494 -1.440; H -2.423 2.797 -0.841; H -2.932 2.192 1.470; H -1.831 1.064 2.338; H -2.772 0.480 0.947; H 0.079 2.483 2.012; H 0.496 3.061 0.378; H -0.964 3.700 1.206", "run_times": ["ωB97X-D3(BJ) relaxations of a neutral species, with its vibrations, and its single points in four functionals and with spin–orbit coupling, and its ions at that structure, its Hartree–Fock orbitals and its dipole in small fields, in PySCF (21 atoms): 1,215 s on 8 vCPUs (AMD EPYC).", "ωB97X-D3(BJ) single points of a neutral and its cation, with the neutral's Hartree–Fock orbitals and G0W0 levels, in PySCF (21 atoms): 198 s on 8 vCPUs (Intel Xeon)."]}